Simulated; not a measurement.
{"formula": "NiPt", "space_group": "P4/mmm", "property": "surface energy and work function", "of": {"face": "(0 0 1)", "termination": "half a plane of Ni, with Pt at 1.79 Å beneath it as cut"}, "method": {"name": "r²SCAN on a slab", "program": "dft", "known_error": "In our r²SCAN tests on four faces of Fe and Ni, work functions were 0.25 to 1.0 eV too low, and Fe's mean surface energy matched measurement; other magnets' are untested."}, "notes": ["The slab was started in the crystal's magnetic order, and no other was tried at the face.", "The surface stress is rough: in our test on one face of a metal, it went from 0.8 to 1.9 N/m with the mesh and the thickness.", "The moments are sizes, for each element's outermost atoms, however deep those lie. Each is within a sphere whose radius is about 0.4 of its atom's shortest bond, so a change in that bond at the face changes the value by that alone.", "The cut leaves half of one plane on each side, and a face that ends in a whole plane can have very different values.", "The cut breaks 54.5 Ni–Pt (2.62 Å) and 13.6 Ni–Ni (2.71 Å) bonds per nm², for the two new faces together.", "The slab is bare and stoichiometric. A learned potential (PET-OMat) chose its cut and starting positions, from which r²SCAN relaxed it. A reconstruction may have been missed, and no other thickness was tried.", "The values leave out spin–orbit coupling.", "The remaining notes are on the crystal's structure and ground state.", "r²SCAN can give a metal moments that are too large, or that the real one lacks, and can choose the wrong order."], "caution": "The crystal's structure or ground state is in some doubt; see the notes after the results.", "structure": {"cell": {"a": 2.71, "c": 3.572}, "sites": [["Ni", "1a", 0, 0, 0], ["Pt", "1d", 0.5, 0.5, 0.5]], "relaxed_in": "r²SCAN", "starting_structure": "a calculated one from the Materials Project", "slab": {"atoms": 16, "thickness_A": 14.3, "surface_cell": {"a": 2.71, "b": 5.42, "gamma": 90.0}}}, "values": {"surface_energy_J_per_m2": 2.37, "work_function_eV": 4.24, "tensile_surface_stress_averaged_over_directions_N_per_m": 1.2, "outer_atoms_move_out_from_slab_middle_A": {"Ni": -0.21}, "moment_within_spheres_of_topmost_atoms_μB": {"Ni": 1.11, "Pt": 0.37}, "their_moment_within_spheres_in_the_crystal_μB": {"Ni": 0.97, "Pt": 0.4}}, "ground_state": {"method": "r²SCAN", "program": "dft", "energy_above_hull_meV_per_atom": 0, "magnetic_order": "ferromagnetic"}, "notes_on_the_results": {"notes": ["Another cut of this face gives 2.3 J/m², as the mean of its two sides.", "The remaining notes are on the crystal's structure and ground state.", "Learned potentials relaxed some other structures of this formula and put them higher, and DFT didn't calculate them, so one may still be lower."]}, "run_times": {"this_property": ["The learned potential PET-OMat, screening and relaxations of candidate slabs, 3 runs (at most 96 atoms): from 15 s (1 face) to 50 s (12 faces) on 16 vCPUs (Intel Xeon), summing to 84 s.", "r²SCAN relaxation in a fixed cell, 5 runs (spin-polarised, cell with vacuum): from 78 s (8 atoms, 196 k-points, 3 steps) to 17 min (24 atoms, 84 k-points, 5 steps) on 16 vCPUs, summing to 34 min.", "r²SCAN single point, 5 runs (spin-polarised): from 63 s (4 atoms, 3,800 k-points) to 7.0 min (24 atoms, 160 k-points, cell with vacuum) on 16 vCPUs, summing to 19 min.", "r²SCAN single point, 5 runs (spin-polarised): from 35 s (2 atoms, 7,600 k-points) to 3.3 min (8 atoms, 400 k-points, cell with vacuum) on 4 vCPUs, summing to 8.3 min.", "Together these used 15 vCPU-hours.", "These runs were for 5 cuts of its faces together."]}}